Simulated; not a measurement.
{"formula": "SrCa3Ge2", "space_group": "Pmc2_1", "property": "dielectric response", "method": {"name": "r²SCAN perturbation theory, at 0 K", "program": "dft", "known_error": "In our tests against measurements, in r²SCAN, electronic permittivities of main-group and closed-shell compounds were typically 4% too high (65 crystals), and static ones from 20 to 40 were 16% off (20, mostly measured at room temperature)."}, "notes": ["In our tests on crystals that have gaps under 1.5 eV and no Pb or Bi, the electronic permittivity was up to 40% off.", "The indices and the reflectance, at normal incidence, hold well below the gap and above the vibrations, and the polarisability is by Clausius and Mossotti's relation. A single permittivity is a mean over directions, and the single index and the reflectance follow from the mean electronic permittivity. The principal indices are listed lowest first, and the birefringence is their spread.", "Tensors have x along a and y in the plane of a and b, and a Born tensor is that of the atom at its site's listed position, with a row for each direction of the field. An element's sites are numbered in the structure's order.", "The listed frequencies are harmonic, at Γ and transverse, with each degenerate set given once. Stability away from Γ wasn't calculated.", "The static permittivity is for a cell that keeps its shape, so it leaves out any part from a piezoelectric strain."], "caution": "Some of these results are doubtful; see the notes after them.", "structure": {"cell": {"a": 4.894, "b": 9.051, "c": 7.909}, "sites": [["Sr", "2a", 0, 0.071, 0], ["Ca", "2a", 0, 0.33, 0.3693], ["Ca", "2b", 0.5, 0.1798, 0.6684], ["Ca", "2b", 0.5, 0.4262, 0.0429], ["Ge", "2a", 0, 0.3563, 0.7557], ["Ge", "2b", 0.5, 0.1489, 0.2795]], "relaxed_in": "r²SCAN", "starting_structure": "a calculated one from the Alexandria database"}, "values": {"static_permittivity": 25.1, "electronic_permittivity": 12.6, "ionic_permittivity": 12.5, "refractive_index": 3.55, "principal_refractive_indices": [3.509, 3.515, 3.622], "birefringence": 0.114, "reflectance_below_the_gap": 0.314, "electronic_polarisability_Å3_per_formula_unit": 33.2, "static_permittivity_tensor": [[26.0, 0, 0], [0, 22.8, 0], [0, 0, 26.5]], "electronic_permittivity_tensor": [[12.3, 0, 0], [0, 12.4, 0], [0, 0, 13.1]], "born_charges_e": [{"site": "Sr", "mean": 2.13, "tensor": [[2.3, 0, 0], [0, 2.1, 0.14], [0, 0.08, 2.0]]}, {"site": "Ca1", "mean": 1.58, "tensor": [[1.44, 0, 0], [0, 1.59, 0.02], [0, 0.05, 1.71]]}, {"site": "Ca2", "mean": 1.67, "tensor": [[1.55, 0, 0], [0, 1.68, 0.06], [0, 0.08, 1.78]]}, {"site": "Ca3", "mean": 2.21, "tensor": [[2.36, 0, 0], [0, 2.16, -0.01], [0, -0.05, 2.09]]}, {"site": "Ge1", "mean": -3.76, "tensor": [[-3.83, 0, 0], [0, -3.69, -0.2], [0, 0.15, -3.75]]}, {"site": "Ge2", "mean": -3.83, "tensor": [[-3.82, 0, 0], [0, -3.84, -0.17], [0, 0.02, -3.83]]}], "infrared_active_frequencies_cm-1": [76, 80, 84, 84, 103, 105, 106, 108, 113, 123, 124, 127, 129, 134, 140, 147, 162, 164, 167, 185, 188, 196, 201, 203, 206, 214, 219], "permittivity_that_each_adds": [0.76, 0.6, 0.07, 0.4, 2.44, 0.69, 0.13, 0.0, 0.83, 1.09, 1.12, 1.25, 0.01, 0.16, 0.87, 0.11, 0.5, 0.54, 0.01, 0.05, 0.0, 0.45, 0.02, 0.3, 0.0, 0.01, 0.07], "other_optical_frequencies_cm-1": [73, 89, 107, 119, 191, 204], "highest_polar_longitudinal_frequency_cm-1": 225}, "ground_state": {"method": "r²SCAN", "program": "dft", "energy_above_hull_meV_per_atom": 6, "magnetic_order": "none"}, "notes_on_the_results": {"notes": ["The k-mesh may be coarse for the vibrations. It wasn't refined further, since a small error in their forces would change the static permittivity by under 4%.", "The least direct gap is only 0.70 eV in r²SCAN, whose gaps are usually too narrow, so the electronic permittivity and the figures that grow with it may be too large. In our tests r²SCAN's ε∞ was 7% above measurement in GaAs, but 29% in Cu₂O, whose band edge has d states.", "Of the 12.5 that the ions add to the mean permittivity, 2.44 comes from the vibration at 103 cm⁻¹ (kinetic energy 55% Sr and 42% Ge), 1.25 from that at 127 cm⁻¹ (60% Ge and 40% Ca) and 1.12 from that at 124 cm⁻¹ (68% Ca and 30% Ge). The lowest vibration that adds 0.1 or more is at 76 cm⁻¹ (58% Sr, 23% Ca and 19% Ge), and adds 0.76. The polar vibrations' mean frequency, weighted by what each adds and taken over inverse squares, is 112 cm⁻¹.", "The lowest optical vibration's kinetic energy is 52% Ge, 32% Sr and 16% Ca, and the highest one's 90% Ca.", "The remaining notes are on the crystal's structure and ground state.", "At its size, the gap in r²SCAN is typically 20 to 40% too narrow, by our tests, and can be under half the real one."]}, "run_times": {"this_property": ["r²SCAN DFPT Γ-point phonons, permittivity and Born charges with their ground state (12 atoms, 108 k-points, further k-points of its own for the field's response): 2.1 min on 16 vCPUs (AMD EPYC)."]}}